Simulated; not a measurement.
{"formula": "Tl2US4", "space_group": "Pbam", "property": "electric field gradients and quadrupole couplings", "method": {"name": "r²SCAN+rVV10", "program": "dft", "known_error": "In our tests on 74 crystals, 83 quadrupole couplings of various elements lay typically 10% from the measured ones, and within 25% four times in five, though small ones can be far off."}, "notes": ["The gradients are for atoms at rest. Vzz is the tensor's principal value of largest size. A coupling is the size of eQVzz/h, for the isotope's tabulated quadrupole moment Q (Stone, IAEA, INDC(NDS)-0833, 2021). A site's number counts its element's sites in the structure's order.", "Spin–orbit coupling is left out, which can move the gradients at and beside Tl and U. In our tests it moved some heavy elements' by next to nothing, and Bi's in Bi₂Se₃ by over half.", "We haven't compared a gradient at Tl with measurement, so the known error doesn't cover it.", "The remaining notes are on the crystal's structure and ground state.", "The ground state's two gaps alone don't show whether spin–orbit coupling has inverted the bands.", "Without spin–orbit coupling, a narrow gap in r²SCAN+rVV10 of a compound of Sb, Te, Hg or Tl can be too wide as well as too narrow.", "With spin–orbit coupling a gap in r²SCAN+rVV10 is usually too narrow, unless the bands are inverted, so it needn't be nearer the real one than the gap without."], "structure": {"cell": {"a": 8.135, "b": 11.665, "c": 4.04}, "sites": [["Tl", "4g", 0.0795, 0.3287, 0], ["U", "2b", 0, 0, 0.5], ["S", "4g", 0.1839, 0.0626, 0], ["S", "4h", 0.1339, 0.8114, 0.5]], "relaxed_in": "r²SCAN+rVV10", "starting_structure": "a calculated one from the Open Quantum Materials Database"}, "values": {"sites": {"Tl": {"Vzz_1e21_V_per_m2": -5.54, "asymmetry": 0.46}, "U": {"Vzz_1e21_V_per_m2": null}, "S1": {"Vzz_1e21_V_per_m2": 1.25, "asymmetry": 0.26, "Vzz_axis": "at 51° to its shortest bond (to U)", "isotope": "33S", "quadrupole_coupling_size_MHz": 2.1, "highest_NQR_line_MHz": 1.06}, "S2": {"Vzz_1e21_V_per_m2": 2.26, "asymmetry": 0.71, "Vzz_axis": "at 88° to its shortest bond (to U)", "isotope": "33S", "quadrupole_coupling_size_MHz": 3.79, "highest_NQR_line_MHz": 2.05}}}, "ground_state": {"method": "r²SCAN+rVV10", "program": "dft", "energy_above_hull_meV_per_atom": 41, "magnetic_order": "none"}, "notes_on_the_results": {"notes": ["In 10²¹ V/m², Vzz comes out as +36.7 (asymmetry 0.10) at U. That isn't given as a value, since the f shell may be partly filled, and this calculation can't be relied on for which of its orbitals are filled.", "By Löwdin's projections, S1's p orbital along the axis of Vzz holds 1.44 electrons, and the two across it 1.47 each on average; S2's p orbital along the axis of Vzz holds 1.45 electrons, and the two across it 1.46 each on average. These counts move charge from anions to cations, so they compare only between sites with like neighbours, and to about 0.03 electron. In our tests an imbalance of under 0.2 electron followed the gradient poorly."]}, "run_times": {"this_property": ["r²SCAN+rVV10 single point with electric field gradients (14 atoms, 120 k-points): 14 s on 16 vCPUs (AMD EPYC).", "r²SCAN+rVV10 single point (14 atoms, 120 k-points): 15 s on 16 vCPUs (AMD EPYC).", "Together these used 7.7 vCPU-minutes."]}}